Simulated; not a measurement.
{"formula": "Sr3Rh3Ga8", "space_group": "Immm", "property": "optical response and colour of a metal", "method": {"name": "r²SCAN", "program": "dft", "known_error": "In our tests on 21 metals, its reflectance near 633 nm missed the measured one by 4 percentage points in the median, but by 19 to 28 in copper, TiN and AuAl₂, and in an earlier test by 38 in VN."}, "notes": ["The spectrum is that of independent particles, without local fields or spin–orbit coupling. The free electrons' damping isn't calculated, but taken as 0.1 eV. The transitions between bands are smeared by 0.1 eV, and their lifetimes, which would smooth peaks and dips, are left out.", "A reflectance is a flat surface's at normal incidence, and the colour is that of its mirror reflection in daylight. They and ε are means over polarisations. The film is free-standing and has that mean ε, and the sunlight is AM1.5G. The sphere is far smaller than the wavelength, and a value for a range is a mean over photon energy.", "The lowest plasmon is taken as the first energy at which ε₁ rises through zero with an ε₂ under 2, or under 5 if that zero is sharp. The strongest peak of energy loss can lie far higher. Over 8 eV ε₁ often grazes zero, so the plasmon can be many eV wide, and another zero could have counted. Its energy hasn't been tested against measurement."], "structure": {"cell": {"a": 4.295, "b": 10.178, "c": 12.728}, "sites": [["Sr", "2a", 0, 0, 0], ["Sr", "4i", 0, 0, 0.3199], ["Rh", "2d", 0.5, 0, 0.5], ["Rh", "4h", 0, 0.2239, 0.5], ["Ga", "8l", 0, 0.2911, 0.114], ["Ga", "8l", 0, 0.3465, 0.3278]], "relaxed_in": "r²SCAN", "starting_structure": "a calculated one from the Alexandria database"}, "values": {"unscreened_plasma_energy_of_free_electrons_eV": 3.13, "least_unscreened_plasma_energy_over_polarisations_eV": 2.83, "polarisation_of_plasmon_and_onset": "along a", "lowest_plasmon_eV": 13.28, "interband_onset_eV": null, "reflectance_percent": {"450 nm": 48, "550 nm": 54, "633 nm": 54, "650 nm": 55}, "permittivity_at_633_nm": {"ε1": -1.7, "ε2": 18}, "interband_ε2": {"0.5 eV": 65, "0.75 eV": 46, "1 eV": 35, "1.25 eV": 27, "1.5 eV": 23, "2 eV": 18, "3 eV": 13, "5 eV": 7.2}, "plasmonic_quality_−ε1/ε2_at_633_nm": 0.1, "colour_CIELAB": {"L*": 78, "a*": -2, "b*": 5, "C*": 5}, "sunlight_absorbed_by_an_opaque_piece_percent": 41, "daylight_through_a_10_nm_film_percent": 26, "width_of_hyperbolic_range_eV": 0.0, "absorption_of_a_small_sphere_in_water_um2_per_um3": {"400 to 700 nm": 18, "700 to 1350 nm": 5.7}, "mean_interband_ε2_from_800_to_2500_nm": 37}, "ground_state": {"method": "r²SCAN", "program": "dft", "energy_above_hull_meV_per_atom": 114, "magnetic_order": "none"}, "notes_on_the_results": {"notes": ["The free electrons' plasma energy is 3.13 eV (3.5 along a, 2.8 along b and 3.0 along c). The plasmon is given for light polarised along a, where the crystal conducts best. That polarisation's ε₁ first rises through zero at 1.35 eV, but with an ε₂ of 22 that is too damped to count as a plasmon. The lowest zero that is sharp, or has little loss, is the plasmon at 13.28 eV.", "For light polarised along a, the ε₂ of the transitions between bands is already over 1 at 0.3 eV, the lowest energy that is looked at, so no onset is given. A clear window, in which it stays under 1 just above the plasmon, is looked for only where the plasmon lies under 5 eV.", "At 633 nm, depending on the polarisation, it reflects 56% along a, 55% along b and 52% along c, a contrast of 4 points.", "The absorption of a small sphere of it in water has no strong, clear peak between 0.5 and 5 eV, but rises to 67 μm² per μm³ by 5 eV. The sphere's plasmon needs ε₁ near −3.5 and a small ε₂.", "From 1.35 eV to 1.88 eV, ε₁ is negative for one polarisation and positive for another, and that is the widest of several such stretches. But to count as hyperbolic it has to be larger in size than ε₂ in both, and no such range is 0.05 eV wide. Within that stretch it comes nearest at 1.68 eV, where ε is 2.3 + 22i along a, −5.4 + 17i along b and −5.0 + 23i along c."]}, "run_times": {"this_property": ["r²SCAN single point with independent-particle optics (14 atoms, 288 k-points, 144-point k-mesh for the optics, 205 bands, k·p interpolation between the k-points): 76 s on 16 vCPUs (Intel Xeon)."]}}